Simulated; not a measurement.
{"formula": "Y8PtIn3", "space_group": "P6_3mc", "property": "magnetic moments under pressure", "method": {"name": "r²SCAN, from cells of slightly less and more volume with the shape and atoms relaxed, at 0 K", "program": "dft", "known_error": "In our tests of r²SCAN on three strongly magnetic metals, the net moment's fall with pressure was within 12% of the measured one in two of them, but three times too small in YFe₂, and in 29 crystals whose d ln m/d ln V was 1 or more, another meta-GGA found no magnetic order in half, and typically differed by a factor of two in the rest."}, "notes": ["The values leave out spin–orbit coupling."], "caution": "Some of these results are doubtful; see the notes after them.", "structure": {"cell": {"a": 10.49, "c": 7.052}, "sites": [["Y", "2a", 0, 0, 0], ["Y", "2b", "1/3", "2/3", 0.1052], ["Y", "6c", 0.1741, 0.8259, 0.7722], ["Y", "6c", 0.4677, 0.5323, 0.4816], ["Pt", "2b", "1/3", "2/3", 0.7107], ["In", "6c", 0.1641, 0.8359, 0.2367]], "relaxed_in": "r²SCAN", "starting_structure": "a guess, made by putting other elements into another crystal's structure, and relaxing or resizing it with learned potentials"}, "values": {"log_moment_slope_with_log_volume": null, "hydrostatic_bulk_modulus_GPa": 56.3}, "ground_state": {"method": "r²SCAN", "program": "dft", "energy_above_hull_meV_per_atom": 0, "magnetic_order": "antiferromagnetic", "kind_of_order_is_decided_in_this_method": false}, "notes_on_the_results": {"notes": ["Those differ slightly, which adds to the error of any difference between the runs, and can by itself fail a check.", "With 2% less and more volume (steps of 0.02 in ln V), and the shape and atoms relaxed, in the same magnetic order, the pressure changes by +1.17 and −1.08 GPa, which is a bulk modulus of 56.3 GPa. Each 1% of volume changes a by 0.25% and c by 0.51%.", "The integral of the spin density's size, which is 0.07 μB per atom, changes by −1.07% when squeezed and by −0.17% when stretched. Those make no single slope, as where the spin state changes. The squeezed side alone gives a d ln m/d ln V of 0.54 and the stretched side −0.09, and neither counts as a result.", "Its elastic constants didn't settle whether the structure is mechanically stable, and these results are for it with its symmetry kept.", "The remaining notes are on the crystal's structure and ground state.", "The magnetic order is undecided, since the lowest states are too close to rank with confidence. DFT often gives a metal weak moments that the real one lacks, so this one's may not be real."]}, "run_times": {"this_property": ["r²SCAN relaxation in a fixed cell, 6 runs (48 atoms, 72 k-points, spin-polarised): from 45 min to 67 min (both of those: 5 steps) on 16 vCPUs, summing to 5.5 h.", "r²SCAN relaxation in a fixed cell, 2 runs (48 atoms, 72 k-points, spin-polarised, 1 step): 10 to 13 min each on 16 vCPUs (Intel Xeon).", "Together these used 94 vCPU-hours."]}}